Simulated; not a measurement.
{"material": "amorphous SiTiO₄ on monolayer WS₂", "family": "amorphous insulators on monolayer channels", "design": {"channel": "WS2", "host": "Si", "guest": "Ti", "share": 0.5, "nitrogen": 0}, "what": "one cell of amorphous SiTiO₄", "formula": "Ti18O72Si18", "method": "Quenched from the melt with the learned potential PET-MAD, which also gave the vibrations, and relaxed with its cell in r²SCAN (our DFT code). The gap with vibrations is from one snapshot, so its difference from the gap at rest is noisy. A gap is at Γ. It passes over one filled level for every 20 anions, and up to as many empty ones that are spread over fewer than ten atoms. The optical permittivity is from r²SCAN in VASP.", "check_against_measurements": {"summary": "This method failed its check, against 20 barriers for holes by photoemission on MoS₂ and WS₂ of one or more layers. A change of insulator was 1.31 eV off (root mean square), where 0.5 was allowed and predicting no change gives 1.28. The values were 1.0 eV off, and the worst, one each of TiO₂ and ZnO, 2.5 eV. Three changes of channel on silica were 0.95 eV off, against 0.57. Six conduction edges by internal photoemission were from 0.4 eV too low to 1.4 eV too high. These figures are from before hydrogen was tethered to the anions in the melt. The channel's gap, which the barrier for electrons subtracts, is unchecked, as are the density, the permittivity and the bonds.", "properties": {}}, "caveats": ["By our own rule, a cell is partly crystallised if its cations' strongest Bragg peak is over half a perfect crystal's. Glassy ones have 0.15 to 0.4 of it, and some lie between.", "The hybrid's gaps of these glasses can miss those of real films by about 2 eV either way. Silica's is 9.9 eV against a measured 8.9 (Afanas'ev and Stesmans, 2000)."], "quench_ps": 13.8, "partly_crystallised": false, "density_g_cm3": 2.479, "optical_permittivity_zz": 2.918, "gap_ev": {"r2scan": 3.871, "hse06": 5.106, "dielectric_dependent_pbe0": 6.811, "dielectric_dependent_pbe0_with_vibrations": 6.467}, "cations": {"Si": {"anions_around": 4.0, "median_bond_angstrom": 1.625}, "Ti": {"anions_around": 4.667, "median_bond_angstrom": 1.842}}, "largest_force_left_ev_angstrom": 0.03, "structure_from_learned_potential": {"lattice_angstrom": [[11.846, 0.0, 0.0], [0.0, 11.846, 0.0], [0.0, 0.0, 11.846]], "sites_fractional": [["O", 0.8523, 0.8368, 0.8621], ["O", 0.6842, 0.402, 0.9869], ["O", 0.6611, 0.2212, 0.7357], ["O", 0.9799, 0.0288, 0.8512], ["O", 0.5597, 0.8378, 0.413], ["O", 0.5243, 0.6283, 0.3909], ["Ti", 0.5791, 0.9776, 0.4621], ["Ti", 0.9048, 0.7079, 0.9475], ["Ti", 0.7349, 0.0611, 0.6432], ["O", 0.2789, 0.5632, 0.9999], ["Ti", 0.6469, 0.9022, 0.8908], ["O", 0.4553, 0.0888, 0.1216], ["O", 0.0515, 0.839, 0.2282], ["Ti", 0.8778, 0.227, 0.518], ["Ti", 0.1132, 0.2782, 0.1448], ["O", 0.6205, 0.2406, 0.136], ["Si", 0.42, 0.0106, 0.017], ["O", 0.3709, 0.1582, 0.3368], ["O", 0.8514, 0.7738, 0.088], ["O", 0.5941, 0.0162, 0.6225], ["Si", 0.2604, 0.4926, 0.446], ["Si", 0.3378, 0.8364, 0.164], ["Si", 0.8496, 0.9843, 0.3975], ["O", 0.0532, 0.3975, 0.2216], ["O", 0.2965, 0.3485, 0.8913], ["O", 0.1438, 0.1558, 0.2309], ["Si", 0.2323, 0.7327, 0.507], ["O", 0.2291, 0.8006, 0.8515], ["O", 0.4768, 0.3968, 0.0557], ["O", 0.0468, 0.74, 0.0136], ["Si", 0.0936, 0.5167, 0.2765], ["O", 0.0417, 0.2225, 0.0219], ["O", 0.8259, 0.2139, 0.8972], ["O", 0.4718, 0.2264, 0.5368], ["Ti", 0.5284, 0.168, 0.2404], ["O", 0.9799, 0.6221, 0.8348], ["Si", 0.0966, 0.7415, 0.1395], ["O", 0.8859, 0.0305, 0.0637], ["O", 0.4134, 0.1367, 0.7548], ["Si", 0.4643, 0.7496, 0.3726], ["O", 0.2483, 0.339, 0.1179], ["O", 0.1406, 0.9822, 0.387], ["O", 0.8585, 0.2077, 0.6785], ["Ti", 0.1821, 0.2701, 0.5875], ["Ti", 0.8079, 0.9114, 0.1241], ["Si", 0.1987, 0.3469, 0.7986], ["Si", 0.9295, 0.921, 0.7808], ["O", 0.3072, 0.0622, 0.9549], ["O", 0.221, 0.7941, 0.626], ["O", 0.0137, 0.5116, 0.6406], ["Ti", 0.278, 0.0991, 0.8094], ["O", 0.1735, 0.3876, 0.4742], ["Si", 0.727, 0.4897, 0.8903], ["Ti", 0.0084, 0.4359, 0.509], ["O", 0.8541, 0.9653, 0.6765], ["O", 0.0707, 0.6184, 0.1921], ["O", 0.6205, 0.5484, 0.8269], ["O", 0.0323, 0.2733, 0.5667], ["O", 0.9455, 0.8888, 0.4214], ["O", 0.5613, 0.2919, 0.3387], ["O", 0.2246, 0.5981, 0.5247], ["O", 0.0391, 0.8524, 0.7359], ["Ti", 0.5159, 0.5443, 0.5177], ["Si", 0.547, 0.6529, 0.7785], ["O", 0.5131, 0.9983, 0.9124], ["O", 0.173, 0.2129, 0.7648], ["O", 0.2286, 0.5174, 0.3141], ["O", 0.2908, 0.9513, 0.2223], ["O", 0.4022, 0.8789, 0.0517], ["O", 0.0824, 0.4123, 0.8281], ["O", 0.55, 0.2292, 0.9282], ["Si", 0.3877, 0.1397, 0.4756], ["Ti", 0.5565, 0.1318, 0.8147], ["O", 0.2582, 0.1567, 0.5195], ["O", 0.6778, 0.9073, 0.0373], ["O", 0.5898, 0.0655, 0.3312], ["O", 0.4261, 0.7699, 0.2436], ["O", 0.189, 0.5878, 0.771], ["O", 0.7453, 0.9767, 0.4878], ["O", 0.8019, 0.9569, 0.2726], ["Ti", 0.2767, 0.6559, 0.8739], ["O", 0.0211, 0.5327, 0.3923], ["O", 0.8728, 0.3702, 0.4692], ["Si", 0.1752, 0.8552, 0.7383], ["O", 0.6928, 0.025, 0.8094], ["Ti", 0.5999, 0.2905, 0.4806], ["O", 0.4252, 0.0103, 0.4847], ["O", 0.72, 0.194, 0.5178], ["O", 0.354, 0.7604, 0.4523], ["O", 0.4207, 0.6469, 0.8309], ["O", 0.8009, 0.5881, 0.9478], ["Ti", 0.331, 0.4217, 0.0219], ["Si", 0.0664, 0.8687, 0.3625], ["Ti", 0.9357, 0.1266, 0.9598], ["Si", 0.0596, 0.5377, 0.7685], ["O", 0.7872, 0.4061, 0.7944], ["Si", 0.5864, 0.3176, 0.0295], ["O", 0.6196, 0.4362, 0.5277], ["O", 0.1322, 0.7649, 0.4206], ["O", 0.9061, 0.1094, 0.4209], ["O", 0.2329, 0.758, 0.131], ["O", 0.247, 0.3804, 0.6745], ["O", 0.2226, 0.9837, 0.733], ["Si", 0.7856, 0.2697, 0.7793], ["O", 0.602, 0.7739, 0.8166], ["Ti", 0.2372, 0.0647, 0.304], ["O", 0.3884, 0.4631, 0.478], ["O", 0.5307, 0.6336, 0.6426]]}, "structure_after_r2scan": {"lattice_angstrom": [[12.111, 0.019, -0.316], [0.019, 11.791, -0.303], [-0.316, -0.303, 11.83]], "sites_fractional": [["O", 0.8693, 0.8247, 0.8519], ["O", 0.68, 0.4104, 0.9971], ["O", 0.6758, 0.2007, 0.7392], ["O", 0.9872, 0.0198, 0.862], ["O", 0.558, 0.8326, 0.4124], ["O", 0.5011, 0.6246, 0.3923], ["Ti", 0.5837, 0.9774, 0.4496], ["Ti", 0.9042, 0.7033, 0.9418], ["Ti", 0.7333, 0.0561, 0.6436], ["O", 0.2732, 0.5584, 0.001], ["Ti", 0.6221, 0.8989, 0.8958], ["O", 0.4546, 0.0963, 0.1195], ["O", 0.0522, 0.8437, 0.2297], ["Ti", 0.8803, 0.228, 0.5287], ["Ti", 0.1275, 0.2768, 0.1472], ["O", 0.6156, 0.2515, 0.141], ["Si", 0.4099, 0.0152, 0.016], ["O", 0.3879, 0.1725, 0.3305], ["O", 0.8563, 0.7785, 0.0821], ["O", 0.598, 0.0099, 0.6128], ["Si", 0.2594, 0.4889, 0.4404], ["Si", 0.3307, 0.8467, 0.1669], ["Si", 0.8506, 0.9817, 0.4002], ["O", 0.0545, 0.3997, 0.2029], ["O", 0.2921, 0.3346, 0.888], ["O", 0.1532, 0.1701, 0.2522], ["Si", 0.2368, 0.7368, 0.5066], ["O", 0.2273, 0.8044, 0.8577], ["O", 0.4746, 0.4007, 0.0494], ["O", 0.0455, 0.7356, 0.0117], ["Si", 0.0911, 0.5185, 0.27], ["O", 0.056, 0.2091, 0.0257], ["O", 0.8345, 0.2107, 0.9045], ["O", 0.487, 0.2355, 0.5437], ["Ti", 0.531, 0.1731, 0.2418], ["O", 0.972, 0.6061, 0.8333], ["Si", 0.0953, 0.7442, 0.14], ["O", 0.8849, 0.032, 0.0688], ["O", 0.4178, 0.1314, 0.7507], ["Si", 0.4542, 0.7512, 0.3737], ["O", 0.2583, 0.3362, 0.1182], ["O", 0.1411, 0.9884, 0.3922], ["O", 0.8735, 0.224, 0.6882], ["Ti", 0.187, 0.27, 0.5726], ["Ti", 0.8081, 0.9132, 0.1215], ["Si", 0.1987, 0.3424, 0.7881], ["Si", 0.9369, 0.9142, 0.7806], ["O", 0.3028, 0.0731, 0.9518], ["O", 0.2286, 0.7906, 0.632], ["O", 0.0177, 0.511, 0.6316], ["Ti", 0.2838, 0.106, 0.8041], ["O", 0.1712, 0.3883, 0.4665], ["Si", 0.7155, 0.4898, 0.8959], ["Ti", 0.0086, 0.4327, 0.498], ["O", 0.8536, 0.9689, 0.6863], ["O", 0.0713, 0.6237, 0.1929], ["O", 0.6049, 0.5382, 0.8294], ["O", 0.0395, 0.2718, 0.5545], ["O", 0.9502, 0.8912, 0.4227], ["O", 0.5764, 0.2941, 0.3493], ["O", 0.2371, 0.6012, 0.5187], ["O", 0.0443, 0.8529, 0.7266], ["Ti", 0.5035, 0.5396, 0.5163], ["Si", 0.5291, 0.6415, 0.7847], ["O", 0.4994, 0.9978, 0.9139], ["O", 0.1769, 0.2091, 0.7405], ["O", 0.2237, 0.514, 0.3098], ["O", 0.29, 0.963, 0.2312], ["O", 0.3884, 0.8867, 0.0544], ["O", 0.0853, 0.4069, 0.8169], ["O", 0.559, 0.2314, 0.9254], ["Si", 0.4056, 0.1535, 0.4672], ["Ti", 0.5593, 0.1259, 0.8147], ["O", 0.2727, 0.1631, 0.4956], ["O", 0.6743, 0.9068, 0.0378], ["O", 0.5937, 0.063, 0.3225], ["O", 0.4176, 0.7755, 0.2437], ["O", 0.1808, 0.5905, 0.7749], ["O", 0.7484, 0.9737, 0.4853], ["O", 0.8017, 0.9531, 0.2727], ["Ti", 0.2705, 0.6574, 0.8826], ["O", 0.0195, 0.5275, 0.383], ["O", 0.8712, 0.3671, 0.4722], ["Si", 0.178, 0.8548, 0.7406], ["O", 0.6771, 0.0087, 0.8139], ["Ti", 0.6134, 0.2966, 0.492], ["O", 0.4357, 0.021, 0.4703], ["O", 0.7259, 0.1922, 0.5291], ["O", 0.35, 0.7748, 0.4522], ["O", 0.4096, 0.6391, 0.8408], ["O", 0.7915, 0.5939, 0.9439], ["Ti", 0.3288, 0.4184, 0.0206], ["Si", 0.068, 0.8735, 0.3662], ["Ti", 0.9406, 0.1201, 0.9684], ["Si", 0.0577, 0.5328, 0.7653], ["O", 0.775, 0.401, 0.8051], ["Si", 0.586, 0.3245, 0.0331], ["O", 0.6186, 0.4468, 0.5366], ["O", 0.1329, 0.7693, 0.4236], ["O", 0.9032, 0.1083, 0.4279], ["O", 0.2275, 0.7655, 0.1308], ["O", 0.2472, 0.3817, 0.6702], ["O", 0.2249, 0.9835, 0.7356], ["Si", 0.7926, 0.2657, 0.7878], ["O", 0.5862, 0.7636, 0.8217], ["Ti", 0.2397, 0.0738, 0.3242], ["O", 0.3833, 0.448, 0.4713], ["O", 0.5038, 0.6253, 0.648]]}, "run_times": ["r²SCAN and HSE06 on the channel in our DFT code, 2 runs (3 to 12 atoms): 22 to 28 s each on 16 vCPUs (AMD EPYC, Intel Xeon).", "melt, quench and vibrations of the glass with PET-MAD, 6 runs (108 atoms): 1,523 to 1,794 s each on 4 vCPUs (AMD EPYC).", "r²SCAN relaxation of the glass in our DFT code, 6 runs (108 atoms): 120 to 545 s each on 16 vCPUs (AMD EPYC, Intel Xeon).", "levels of the glass in our DFT code, once with HSE06 and twice with dielectric-dependent PBE0, 6 runs (108 atoms): 301 to 599 s each on 16 vCPUs (AMD EPYC, Intel Xeon).", "melt and quench of the film with PET-MAD, 16 runs (132 atoms): 2,053 to 3,005 s each on 4 vCPUs (AMD EPYC).", "relaxation of the sheet on the film with PET-MAD and D3, 16 runs (168 atoms): 246 to 609 s each on 4 vCPUs (AMD EPYC, Intel Xeon).", "r²SCAN+rVV10 relaxation of the stack in our DFT code, 16 runs (168 atoms): 70 to 184 s each on 16 vCPUs (AMD EPYC, Intel Xeon)."]}